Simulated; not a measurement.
{"formula": "MgHg2CdS4", "space_group": "I-42m", "property": "phonon spectrum", "method": {"name": "harmonic phonons by finite displacements in r²SCAN+rVV10", "program": "The DFT code for the forces and phonopy 4.13 for the interpolation, with our own scripts for the force constants and sums", "known_error": "In our tests of r²SCAN on insulators without moments, the highest optical frequency at Γ, without any longitudinal shift, was typically 1.3% from the measured one (91 crystals) and the entropy at 298 K 1.2% (62), with nine in ten within about 6 and 4%, but one soft polar mode was 30% too low."}, "notes": ["The force constants are from frozen waves at 4 distinct wavevectors, on a superlattice that is at least 11 Å across.", "The LO–TO splitting is from Born charges and ε∞ found by perturbation theory with r²SCAN.", "The optical frequencies at Γ are without the shift of the longitudinal modes.", "The sums over the modes are given whether or not the crystal survives to each temperature, and leave out anharmonicity and thermal expansion.", "An instability between the calculated wavevectors could be missed, as could a weak one to a uniform strain.", "The Debye temperature is that of a Debye spectrum with the same mean frequency, and can lie far from the usual one, which rests on the sound waves.", "The dispersion's lines are in the reciprocal axes of the conventional cell, and run from Γ up to the wave that doubles the primitive cell. A point with * is interpolated, which is least sure for the lowest branches, and can make a real mode imaginary. At ζ = 0 the longitudinal modes have their shift for that direction.", "Wavevectors q are in the reciprocal axes of the conventional cell.", "The values leave out spin–orbit coupling.", "The remaining notes are on the crystal's structure and ground state.", "Without spin–orbit coupling, a narrow gap in r²SCAN+rVV10 of a compound of Sb, Te, Hg or Tl can be too wide as well as too narrow."], "values": {"has_imaginary_modes": false, "highest_frequency_cm-1": 365, "optical_frequencies_at_gamma_cm-1": [26, 35, 35, 56, 56, 78, 150, 162, 162, 225, 225, 246, 268, 270, 270, 278, 282, 285, 342, 342, 343], "highest_longitudinal_frequency_at_gamma_cm-1": 365, "frequencies_at_zone_boundary_cm-1": {"q = (0, 0, 1)": [16, 24, 24, 35, 35, 60, 60, 65, 73, 158, 179, 179, 224, 224, 258, 263, 263, 272, 277, 283, 289, 344, 344, 365], "q = (1/2, 1/2, 0)": [20, 24, 25, 36, 42, 50, 54, 60, 102, 163, 169, 170, 219, 224, 236, 257, 259, 270, 282, 290, 299, 344, 345, 350], "q = (1/2, 0, 1/2)": [29, 30, 34, 36, 41, 48, 76, 78, 95, 156, 164, 168, 235, 242, 245, 257, 269, 273, 276, 283, 286, 336, 353, 359]}, "dispersion_cm-1": {"(ζ, 0, 0)": {"ζ = 0": [0, 0, 0, 26, 35, 39, 55, 57, 78, 150, 162, 171, 225, 246, 261, 268, 270, 272, 278, 282, 285, 342, 343, 364], "ζ = 1/4*": [21, 24, 27, 35, 44, 48, 58, 64, 80, 155, 164, 165, 230, 243, 259, 262, 265, 276, 278, 282, 285, 337, 349, 363], "ζ = 1/2*": [26, 29, 34, 39, 40, 46, 72, 81, 94, 159, 163, 168, 235, 245, 248, 252, 270, 274, 277, 279, 288, 336, 353, 359], "ζ = 3/4*": [21, 30, 31, 38, 40, 50, 68, 72, 89, 158, 171, 176, 229, 230, 256, 257, 265, 272, 279, 281, 288, 342, 351, 358], "ζ = 1": [16, 24, 24, 35, 35, 60, 60, 65, 73, 158, 179, 179, 224, 224, 258, 263, 263, 272, 277, 283, 289, 344, 344, 365]}, "(ζ, ζ, 0)": {"ζ = 0": [0, 0, 0, 26, 35, 39, 55, 57, 78, 150, 162, 171, 225, 246, 261, 268, 270, 272, 278, 282, 285, 342, 343, 364], "ζ = 1/8*": [15, 22, 25, 33, 38, 47, 52, 61, 79, 153, 164, 167, 225, 243, 260, 265, 269, 273, 280, 283, 284, 341, 343, 364], "ζ = 1/4*": [23, 24, 35, 37, 43, 49, 51, 75, 87, 159, 162, 167, 225, 242, 248, 255, 272, 273, 279, 286, 288, 340, 344, 361], "ζ = 3/8*": [24, 24, 28, 38, 41, 52, 57, 63, 98, 160, 167, 169, 223, 230, 241, 247, 268, 273, 280, 290, 295, 342, 345, 354], "ζ = 1/2": [20, 24, 25, 36, 42, 50, 54, 60, 102, 163, 169, 170, 219, 224, 236, 257, 259, 270, 282, 290, 299, 344, 345, 350]}, "(0, 0, ζ)": {"ζ = 0": [0, 0, 0, 26, 35, 35, 55, 55, 78, 162, 162, 165, 225, 225, 268, 270, 270, 278, 281, 282, 285, 342, 342, 365], "ζ = 1/4*": [11, 11, 25, 26, 37, 37, 54, 54, 77, 164, 164, 164, 225, 225, 266, 269, 269, 277, 280, 282, 286, 342, 342, 365], "ζ = 1/2*": [19, 19, 22, 39, 39, 48, 54, 54, 74, 162, 170, 170, 225, 225, 263, 267, 267, 274, 279, 283, 288, 343, 343, 365], "ζ = 3/4*": [18, 23, 23, 37, 37, 58, 58, 62, 72, 159, 176, 176, 225, 225, 259, 264, 264, 272, 278, 283, 289, 343, 343, 365], "ζ = 1": [16, 24, 24, 35, 35, 60, 60, 65, 73, 158, 179, 179, 224, 224, 258, 263, 263, 272, 277, 283, 289, 344, 344, 365]}}, "density_of_states": {"bin_width_cm-1": 20, "percent_of_modes": [1, 16, 10, 7, 3, 1, 0, 3, 9, 0, 0, 8, 8, 11, 10, 0, 2, 9, 1]}, "mean_frequency_cm-1": 180, "mean_frequency_by_element_cm-1": {"Mg": 259, "Hg": 56, "Cd": 97, "S": 244}, "debye_temperature_of_the_mean_frequency_K": 346, "widest_gap_cm-1": 47, "branch_groups": [{"branches": 9, "range_cm-1": [0, 103], "kinetic_energy_percent": {"Hg": 60, "Cd": 26, "S": 11}}, {"branches": 3, "range_cm-1": [150, 179], "kinetic_energy_percent": {"S": 46, "Mg": 32, "Hg": 12, "Cd": 10}}, {"branches": 9, "range_cm-1": [219, 299], "kinetic_energy_percent": {"S": 92}}, {"branches": 3, "range_cm-1": [335, 365], "kinetic_energy_percent": {"Mg": 54, "S": 46}}], "zero_point_energy_meV_per_atom": 33.6, "vibrational_free_energy_meV_per_atom": {"50 K": 32, "100 K": 25, "200 K": 2, "298 K": -32, "600 K": -179, "1000 K": -432}, "vibrational_entropy_J_per_K_mol_atoms": {"50 K": 8.3, "100 K": 16.3, "200 K": 28.8, "298 K": 37.6, "600 K": 54.2, "1000 K": 66.8}, "isochoric_heat_capacity_J_per_K_mol_atoms": {"50 K": 8.8, "100 K": 14.7, "200 K": 20.9, "298 K": 22.9, "600 K": 24.4, "1000 K": 24.7}, "isochoric_specific_heat_at_298_K_J_per_g_K": 0.275, "mean_on_site_force_constant_N_per_m": {"Mg": 112, "Hg": 71, "Cd": 97, "S": 123}, "rms_displacement_along_one_axis_at_298_K_Å": {"Mg": 0.127, "Hg": 0.177, "Cd": 0.143, "S": 0.128}, "rms_displacement_along_one_axis_at_0_K_Å": {"Mg": 0.061, "Hg": 0.048, "Cd": 0.048, "S": 0.054}, "rms_displacement_by_axis_at_298_K_Å": {"Mg": {"c": 0.126, "perpendicular to c": 0.127}, "Hg": {"c": 0.184, "perpendicular to c": 0.174}, "Cd": {"c": 0.142, "perpendicular to c": 0.143}, "S": {"c": 0.124, "perpendicular to c": 0.13}}}, "structure": {"cell": {"a": 5.839, "c": 11.551}, "sites": [["Mg", "2a", 0, 0, 0], ["Hg", "4d", 0, 0.5, 0.25], ["Cd", "2b", 0, 0, 0.5], ["S", "8i", 0.2431, 0.2431, 0.12]], "relaxed_in": "r²SCAN+rVV10", "starting_structure": "a calculated one from the Alexandria database"}, "ground_state": {"method": "r²SCAN+rVV10", "program": "dft", "energy_above_hull_meV_per_atom": 42, "magnetic_order": "none"}, "notes_on_the_results": {"notes": ["The zone's boundary is listed only where a wave doubles the cell. The softest mode there has 94% of its kinetic energy on Hg, and moves the atoms mostly along c. Hg moves furthest."]}, "run_times": {"this_property": ["r²SCAN+rVV10 single point, 11 runs (8 atoms, 128 k-points): 17 to 31 s each on 4 vCPUs (AMD EPYC), summing to 4.7 min.", "r²SCAN+rVV10 single point, 24 runs (16 atoms, 64 k-points): 13 to 22 s each on 16 vCPUs (AMD EPYC), summing to 6.7 min.", "r²SCAN DFPT permittivity and Born charges with their ground state (8 atoms, 147 k-points, further k-points of its own for the field's response): 43 s on 16 vCPUs (AMD EPYC).", "phonopy, phonon spectrum and thermal properties from given force constants (8 atoms): 2 s on 4 vCPUs (AMD EPYC).", "phonopy, phonon density of states from given force constants (8 atoms): 2 s on 4 vCPUs (AMD EPYC).", "phonopy, phonon dispersion from given force constants (8 atoms): 2 s on 4 vCPUs (AMD EPYC).", "Together these used 2.3 vCPU-hours."]}}